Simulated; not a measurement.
{"formula": "Ca(N3)2", "space_group": "Fddd", "property": "point defect", "of": {"defect": "C on N's site", "site": ["N", "16g", 0.125, 0.125, 0.4994]}, "method": {"name": "r²SCAN supercell at one k-point, searched from several starting structures in PBEsol, corrected for its size, and set against HSE06's band edges", "program": "VASP 6.6.1, with our DFT code for the band edges and the permittivity, and pydefect 0.10.1 for the correction", "known_error": "Twenty-four acceptors' levels were 0.26 eV from measured ones on average, and mostly too deep, and localised holes were up to 0.8 eV too deep; formation energies were 0.5 eV off for Schottky and Frenkel pairs, nearly all in halides, and a like calculation of neutral oxygen vacancies was 0.8 eV off."}, "notes": ["The remaining notes are on the crystal's structure and ground state.", "r²SCAN makes azides too stable beside N₂. So an azide can seem stable though the real one would release energy by giving off N₂.", "The gap in r²SCAN is typically 20 to 30% too narrow, by our tests."], "caution": "Some of these results are doubtful; see the notes after them.", "structure": {"origin_choice": 2, "cell": {"a": 5.909, "b": 11.049, "c": 11.28}, "sites": [["Ca", "8a", 0.125, 0.125, 0.125], ["N", "16g", 0.125, 0.125, 0.4994], ["N", "32h", 0.0261, 0.3065, 0.9986]], "relaxed_in": "r²SCAN", "starting_structure": "a calculated one from the Materials Project"}, "values": {"host_band_gap_eV": 4.77, "stable_charges": [0, -1], "further_charges_may_be_stable": true, "transition_levels": [{"charges": "0/-1", "above_valence_band_eV": 2.38, "below_conduction_band_eV": 2.39, "kind": "hole localised at the defect"}], "formation_energy_with_fermi_level_at_valence_band_top_eV": {"0": 1.89, "-1": 4.27}, "formation_energy_with_fermi_level_in_mid_gap_eV": 1.89, "growth_for_these_energies": {"chemical_potentials_from_elements_at_0_K_eV": {"C": -2.16, "N": 0.0}, "in_equilibrium_with": ["the phases into which the crystal would decompose, in its place", "solid CaN₂ from the Materials Project", "solid CaCN₂ from the Materials Project"]}, "unpaired_electrons": {"0": 1, "-1": 0}, "capture_of_a_carrier": {"charge_before": 0, "captures": "electron", "zero_phonon_line_eV": 2.39, "relaxation_energy_eV": 0.91, "mean_phonon_energy_meV": 48, "huang_rhys_factor": 18.7, "classical_barrier_to_nonradiative_capture_eV": 0.61, "emission_peak_if_radiative_eV": 1.48, "emission_width_at_300_K_eV": 0.58}}, "ground_state": {"method": "r²SCAN", "program": "our DFT code", "energy_above_hull_meV_per_atom": 86, "magnetic_order": "none"}, "notes_on_the_results": {"notes": ["Charges from +1 to −1 were calculated, in a supercell of 56 atoms whose images lie 9.9 Å apart. There, at one mean-value k-point, away from Γ, VASP relaxed ten defect structures with PBEsol, and then, with r²SCAN, the best at each charge that the defect held. A relaxation stops, often at its first step in the second functional, once it is predicted to gain under 4 meV more in the first or 8 meV in the second, and that gain is counted. One that runs out of steps may have up to 50 meV left. The size correction (after Kumagai and Oba) uses a static permittivity of 5.1 to 9.6 by axis. Of two sites it is on the one that is lowest at a charge of −1, by 2.62 eV in PBEsol. Its other charges were started only there, and on another site its levels may differ.", "Aligned by the mean electrostatic potential, HSE06's valence-band top lies 0.45 eV below r²SCAN's, and its conduction-band bottom 0.38 eV above r²SCAN's, whose gap is 3.93 eV with the supercell's settings. Unless it is said below, a deep level stays put while those edges move, so its depth changes by that edge's shift.", "At the level (0/−1) the hole is localised on and around one N (one with 1 C and 2 Ca neighbours). Its energy is taken from the orbital that it empties, in the distorted cell with that orbital filled, since r²SCAN would spread it out, and moves with the valence-band top from r²SCAN to HSE06. It isn't known whether the defect can turn positive, since no starting structure put a second hole into the first one's distortion.", "At a charge of −1, it has 2 N at 1.23 Å, where N had 2 N at 1.17 Å. At a charge of 0 the defect has the localised hole. 42% of its orbital is on one N, with 42% on another N nearby. The first N's bond to C, of 1.23 Å, hardly changes, and its 2 bonds to Ca, of 2.39 to 2.43 Å, lengthen by between 0.10 and 0.15 Å.", "By these energies the crystal can't form from N₂ at 1000 K and 1 bar (−1.03 eV for N), so, of the growths that its competing phases allow, the one that needs the least of that gas is taken, whether or not it is the best. These energies put the crystal 77 meV per atom above its competing phases of other formulas, so it is taken as level with them, which narrows the chemical potentials' range or fixes them.", "At a charge of 0 the defect can capture an electron from the conduction-band bottom, which frees 2.39 eV. The atoms then move, by 2.3 amu^½ Å in mass-weighted distance, and give 0.91 eV to phonons, so the emission peaks at 1.48 eV. Of that relaxation, 0.45 eV is the correction for the cell's size, mostly for the ions' polarisation beyond it. The motion and its forces are only those within the cell. By the forces that set off that motion, the phonons' mean energy is 48 meV, and so the Huang–Rhys factor is 19. That makes the band 0.49 eV wide at half its height in the cold, and 0.58 eV at 300 K. The two states' parabolas cross 0.61 eV up, which is the classical barrier to capture without light. Any error in HSE06's gap passes into these energies. Stiff modes rule the phonons' mean energy, so the Huang–Rhys factor is a lower bound. The electron is taken from its band's edge, though by this method it first traps itself in this crystal, by 0.86 eV, which would lower the zero-phonon line by as much. In our tests in GaN, this method's emission peaks were 0.15 to 0.9 eV too low.", "By this method a hole also traps itself in the perfect crystal, by 0.67 eV, so no more than the rest of its depth binds it to the defect.", "With the Fermi level less than 0.50 eV below the conduction-band bottom its energy is below zero, so it would form until it had pushed the Fermi level back. No growth is in equilibrium with so unstable a crystal. Its own atoms' chemical potentials are on average 0.08 eV higher than those that are used, and one element's may be many times that, which would shift the formation energies, but not the levels.", "Only the nearest neighbours are listed, so longer bonds may be left out. HSE06 often makes so wide a gap too narrow, by a few tenths of an eV or, in the widest, by over 2 eV, so levels may lie further from one edge or both than is given, and one just inside the true gap may be missed. The edges' error also passes into the formation energies of charged states, and of those with a shallow or localised carrier.", "The remaining notes are on the crystal's structure and ground state.", "Learned potentials relaxed some other structures of this formula and put them higher, and DFT didn't calculate them, so one may still be lower."]}, "run_times": {"this_property": ["Our DFT code, r²SCAN single point (14 atoms, 45 k-points): 6 s on 4 vCPUs (Intel Xeon Platinum 8259CL).", "Our DFT code, HSE06 single point with band energies (14 atoms, 45 k-points, bands at 4 k-points): 38 s on 16 vCPUs (AMD EPYC).", "Our DFT code, r²SCAN single point with band energies (14 atoms, 5×5×5 k-mesh, bands at 4 k-points): 9 s on 4 vCPUs (AMD EPYC).", "Our DFT code, r²SCAN DFPT Γ-point phonons, permittivity and Born charges with their ground state (14 atoms, 45 k-points, further k-points of its own for the field's response): 15 s on 16 vCPUs (AMD EPYC).", "pydefect, finite-size charge corrections, 20 runs: 2 to 4 s each on 4 vCPUs (AMD EPYC), summing to 65 s.", "Its runs, timed or not, include those on the perfect crystal, and any on an element, but not those behind its hull of competing phases."]}}